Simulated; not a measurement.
{"series": "surface segregation, as the face changes (dopant: As; its sublattice: anion sites; crystal: GaN; cover: H)", "what_changes": "the face", "about": "These values are gathered from the members' own records, and the series may have further members that aren't given here. A pair of members is compared in the methods that have both. The methods disagree on it if two put it in opposite orders, each by more than any stated margin, and it's otherwise too close to tell if one is within that margin. Signs are counted likewise. A percentage is null where the mean size is within the margin. Agreement between methods doesn't show that they're right.", "quantities": [{"quantity": "the segregation energy from a deep layer to the lowest site in the outermost layer of the atoms that it replaces, with any cover left in place, in eV", "methods_and_checks": ["Plane-wave PAW DFT on slabs in the DFT code, with no zero-point terms. The structures were relaxed with r²SCAN+rVV10, and any other method is a single point on those. This sort of step missed our check against measurements. Against 6 measured segregation enthalpies on Si(001) and Ge(001), r²SCAN+rVV10 was off by 0.29 eV on average (53% of their mean size), and too low in 4. On the same structures the error was 0.30 eV (53%) in HSE06-D3(BJ), 0.26 eV (47%) in rev-vdW-DF2, 0.28 eV (51%) in RPBE. Of 9 differences over 0.3 eV between those cases, r²SCAN+rVV10 had the right sign in 8, and was off by 0.39 eV (72%) on average. The references are all one laboratory's, from growth that may not have reached equilibrium, and no compound was checked. RPBE has no dispersion term, so can put a state that dispersion binds, as it does a large adsorbed molecule, far too high. The methods' agreement is therefore also counted without it. "], "members": [{"member": "(000-1), with one top atom in four uncovered", "r²SCAN+rVV10": -2.71, "HSE06-D3(BJ)": -2.6, "rev-vdW-DF2": -2.63, "RPBE": -2.66, "ωB97M-V": -2.76}, {"member": "(0001), with one top atom in four uncovered", "r²SCAN+rVV10": -1.7, "HSE06-D3(BJ)": -1.62, "rev-vdW-DF2": -1.54, "RPBE": -1.49, "ωB97M-V": -1.7}, {"member": "(0001)-2×2 with N adatoms", "r²SCAN+rVV10": -3.13, "HSE06-D3(BJ)": -2.96, "rev-vdW-DF2": -3.06, "RPBE": -3.15, "ωB97M-V": -3.2}], "agreement": {"margin": 0.03, "all methods but RPBE": {"on_each_member's_sign": {"agree": 3, "disagree": 0}, "on_each_pair's_order": {"agree": 3, "disagree": 0}}, "all methods": {"on_each_member's_sign": {"agree": 3, "disagree": 0}, "on_each_pair's_order": {"agree": 3, "disagree": 0}}, "HSE06-D3(BJ) against r²SCAN+rVV10": {"on_each_member's_sign": {"agree": 3, "disagree": 0}, "on_each_pair's_order": {"agree": 3, "disagree": 0}, "mean_difference": 0.12, "mean_absolute_difference_as_percent_of_the_mean_size": 4.8, "mean_absolute_difference_in_changes_between_members_as_percent_of_their_mean_size": 6.3}, "rev-vdW-DF2 against r²SCAN+rVV10": {"on_each_member's_sign": {"agree": 3, "disagree": 0}, "on_each_pair's_order": {"agree": 3, "disagree": 0}, "mean_difference": 0.103, "mean_absolute_difference_as_percent_of_the_mean_size": 4.1, "mean_absolute_difference_in_changes_between_members_as_percent_of_their_mean_size": 6.3}, "ωB97M-V against r²SCAN+rVV10": {"on_each_member's_sign": {"agree": 3, "disagree": 0}, "on_each_pair's_order": {"agree": 3, "disagree": 0}, "mean_difference": -0.04, "mean_absolute_difference_as_percent_of_the_mean_size": 1.6, "mean_absolute_difference_in_changes_between_members_as_percent_of_their_mean_size": 4.9}, "RPBE against r²SCAN+rVV10": {"on_each_member's_sign": {"agree": 3, "disagree": 0}, "on_each_pair's_order": {"agree": 3, "disagree": 0}, "mean_difference": 0.08, "mean_absolute_difference_as_percent_of_the_mean_size": 3.7, "mean_absolute_difference_in_changes_between_members_as_percent_of_their_mean_size": 16.1}}}, {"quantity": "the segregation energy from a deep layer to the lowest site in the second outermost layer of the atoms that it replaces, with any cover left in place, in eV", "methods_and_checks": ["Plane-wave PAW DFT on slabs in the DFT code, with no zero-point terms. The structures were relaxed with r²SCAN+rVV10, and any other method is a single point on those. This sort of step missed our check against measurements. Against 6 measured segregation enthalpies on Si(001) and Ge(001), r²SCAN+rVV10 was off by 0.29 eV on average (53% of their mean size), and too low in 4. On the same structures the error was 0.30 eV (53%) in HSE06-D3(BJ), 0.26 eV (47%) in rev-vdW-DF2, 0.28 eV (51%) in RPBE. Of 9 differences over 0.3 eV between those cases, r²SCAN+rVV10 had the right sign in 8, and was off by 0.39 eV (72%) on average. The references are all one laboratory's, from growth that may not have reached equilibrium, and no compound was checked. RPBE has no dispersion term, so can put a state that dispersion binds, as it does a large adsorbed molecule, far too high. The methods' agreement is therefore also counted without it. "], "members": [{"member": "(000-1), with one top atom in four uncovered", "r²SCAN+rVV10": -0.39, "HSE06-D3(BJ)": -0.36, "rev-vdW-DF2": -0.4, "RPBE": -0.43, "ωB97M-V": -0.41}, {"member": "(0001), with one top atom in four uncovered", "r²SCAN+rVV10": -0.35, "HSE06-D3(BJ)": -0.35, "rev-vdW-DF2": -0.35, "RPBE": -0.37, "ωB97M-V": -0.34}, {"member": "(0001)-2×2 with N adatoms", "r²SCAN+rVV10": -3.85, "HSE06-D3(BJ)": -3.86, "rev-vdW-DF2": -3.45, "RPBE": -3.39, "ωB97M-V": -3.98}], "agreement": {"margin": 0.03, "all methods but RPBE": {"on_each_member's_sign": {"agree": 3, "disagree": 0}, "on_each_pair's_order": {"agree": 2, "disagree": 0, "too_close_to_tell": 1}}, "all methods": {"on_each_member's_sign": {"agree": 3, "disagree": 0}, "on_each_pair's_order": {"agree": 2, "disagree": 0, "too_close_to_tell": 1}}, "HSE06-D3(BJ) against r²SCAN+rVV10": {"on_each_member's_sign": {"agree": 3, "disagree": 0}, "on_each_pair's_order": {"agree": 2, "disagree": 0, "too_close_to_tell": 1}, "mean_difference": 0.00667, "mean_absolute_difference_as_percent_of_the_mean_size": 0.9, "mean_absolute_difference_in_changes_between_members_as_percent_of_their_mean_size": 1.1}, "rev-vdW-DF2 against r²SCAN+rVV10": {"on_each_member's_sign": {"agree": 3, "disagree": 0}, "on_each_pair's_order": {"agree": 3, "disagree": 0}, "mean_difference": 0.13, "mean_absolute_difference_as_percent_of_the_mean_size": 8.9, "mean_absolute_difference_in_changes_between_members_as_percent_of_their_mean_size": 11.7}, "ωB97M-V against r²SCAN+rVV10": {"on_each_member's_sign": {"agree": 3, "disagree": 0}, "on_each_pair's_order": {"agree": 3, "disagree": 0}, "mean_difference": -0.0467, "mean_absolute_difference_as_percent_of_the_mean_size": 3.5, "mean_absolute_difference_in_changes_between_members_as_percent_of_their_mean_size": 4.0}, "RPBE against r²SCAN+rVV10": {"on_each_member's_sign": {"agree": 3, "disagree": 0}, "on_each_pair's_order": {"agree": 3, "disagree": 0}, "mean_difference": 0.133, "mean_absolute_difference_as_percent_of_the_mean_size": 11.3, "mean_absolute_difference_in_changes_between_members_as_percent_of_their_mean_size": 14.3}}}]}